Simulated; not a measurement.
{"formula": "Ca2MnRh4Ge3", "space_group": "P-4m2", "property": "altermagnetism and spin splitting", "method": {"name": "r²SCAN", "program": "dft", "known_error": "Its classing of a given order agreed with a second analysis for all 137 antiferromagnets in our tests, so it is as sure as the calculated order and structure."}, "notes": ["In the calculated order, spins are opposed in all of the Mn–Mn pairs at 4.17 Å and in none at 5.89 Å. The real crystal's pattern can be another.", "The remaining notes are on the crystal's structure and ground state.", "r²SCAN can give a metal moments that are too large, or that the real one lacks, and can choose the wrong order."], "structure": {"cell": {"a": 4.166, "c": 10.242}, "sites": [["Ca", "2g", 0, 0.5, 0.253], ["Mn", "1a", 0, 0, 0], ["Rh", "1c", 0.5, 0.5, 0.5], ["Rh", "1d", 0, 0, 0.5], ["Rh", "2g", 0, 0.5, 0.8661], ["Ge", "1b", 0.5, 0.5, 0], ["Ge", "2g", 0, 0.5, 0.6266]], "relaxed_in": "r²SCAN", "starting_structure": "a calculated one from the Alexandria database"}, "values": {"is_altermagnet": false, "largest_spin_moment_within_a_sphere_μB": 3.77}, "ground_state": {"method": "r²SCAN", "program": "dft", "energy_above_hull_meV_per_atom": 4, "magnetic_order": "antiferromagnetic"}, "notes_on_the_results": {"notes": ["It isn't an altermagnet, since a translation takes one spin's atoms to the other's, which makes the two spins' bands the same at every k-point. None of the orders that were searched is one."]}}